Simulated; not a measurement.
{"formula": "BaCu2F8", "space_group": "C2", "property": "spontaneous polarisation and its reversal", "method": {"name": "r²SCAN, with a search for a non-polar structure from which the Berry phase could be followed, at 0 K", "program": "The DFT code, with our own scripts for that search", "known_error": "In our tests on eight crystals a second program repeated the reference's energy within about 4 meV per atom, but those references all had sound paths to their crystals, and lay less than 200 meV per atom above them."}, "notes": ["The reference was relaxed with its symmetry held, and is given with its own axes, origin and order of sites.", "Of six far references that were found, DFT was given only the two that a learned potential, PET-OMat, chose after relaxing each itself. No value here is the potential's.", "The remaining notes are on the crystal's structure and ground state.", "In our tests on oxides and fluorides of Cu or Ag that is beyond divalent, the gap in r²SCAN was typically 45 to 65% narrower than HSE06's, which may itself be too wide."], "caution": "Some of these results are doubtful; see the notes after them.", "structure": {"cell": {"a": 12.422, "b": 5.166, "c": 5.544, "beta": 112.14}, "sites": [["Ba", "2a", 0, 0, 0], ["Cu", "4c", 0.2479, 0.0694, 0.7447], ["F", "4c", 0.1072, 0.1801, 0.6924], ["F", "4c", 0.1096, 0.4564, 0.1944], ["F", "4c", 0.1922, 0.9054, 0.4419], ["F", "4c", 0.1947, 0.7482, 0.9613]], "relaxed_in": "r²SCAN", "starting_structure": "a calculated one from the Alexandria database"}, "values": {"spontaneous_polarisation_μC_per_cm2": null, "switching_barrier_upper_bound_meV_per_atom": null, "polar_well_depth_upper_bound_meV_per_atom": -5.4, "ideal_switching_field_upper_bound_MV_per_cm": null, "reference_energy_above_the_crystal_meV_per_atom": 217, "reference_structure": {"space_group": "C2/m", "cell": {"a": 12.912, "b": 5.029, "c": 5, "beta": 110.64}, "sites": [["Ba", "2a", 0, 0, 0], ["Cu", "4i", 0.2709, 0, 0.7179], ["F", "4i", 0.1977, 0, 0.9608], ["F", "4i", 0.3992, 0, 0.0133], ["F", "8j", 0.1534, 0.2441, 0.4617]]}}, "ground_state": {"method": "r²SCAN", "program": "dft", "energy_above_hull_meV_per_atom": 64, "magnetic_order": "none"}, "notes_on_the_results": {"notes": ["No polarisation or barrier is given. The reference is a non-polar structure halfway to the reversed crystal, but it has no gap, or one under 0.15 eV, in r²SCAN (whose gaps are usually too narrow). Each atom is taken straight to a nearby place of its kind in the reversed copy, so routes on which a group turns far, and most on which layers slide, aren't tried.", "The search went on to far references, which take a large shear, or a shift of over 1.2 Å for some atom or 0.56 Å as a root mean square. Their paths' values are printed only for comparison, since a real crystal may well not switch by so long a route.", "A far one, in space group I222, lies 24.5 meV per atom above the crystal. Its unrelaxed path's barrier is 24.5 meV per atom, and it carries 5.4 μC/cm².", "A far one, in space group P-1, lies 5.4 meV per atom below the crystal, which is lower than any near one, and so sets the depth of the polar well. Its unrelaxed path's barrier is 63.2 meV per atom from the crystal's side and 68.6 from that lower structure's, and it carries 19.7 μC/cm².", "A far reference lies below the crystal, so the crystal is at best metastable."]}, "run_times": {"this_property": ["r²SCAN relaxation, 2 runs (11 atoms, 8 steps): 21 s (60 k-points) and 23 s (48 k-points) on 4 vCPUs (AMD EPYC).", "r²SCAN relaxation, 3 runs (11 atoms): from 9 s (60 k-points, 2 steps) to 14 s (64 k-points, 10 steps) on 16 vCPUs (AMD EPYC), summing to 36 s.", "r²SCAN single point, 2 runs (11 atoms): 9 s (240 k-points) and 15 s (576 k-points) on 16 vCPUs (AMD EPYC).", "r²SCAN single point (11 atoms, 240 k-points): 21 s on 4 vCPUs (AMD EPYC).", "The learned potential PET-OMat, screening of polarisation-switching paths (11 atoms, 6 paths): 25 s on 4 vCPUs (Intel Xeon).", "r²SCAN single point with band energies (11 atoms, 60 k-points, bands at 226 k-points): 11 s on 16 vCPUs (AMD EPYC).", "r²SCAN single point with band energies, 4 runs (11 atoms): from 12 s (60 k-points, bands at 15 k-points) to 25 s (48 k-points, bands at 81 k-points) on 4 vCPUs (AMD EPYC), summing to 69 s.", "r²SCAN single point with Berry-phase polarisation, 19 runs (11 atoms): from 22 s (7×7×7 k-mesh) to 62 s (448 k-points) on 16 vCPUs (AMD EPYC), summing to 13 min.", "r²SCAN single point with Berry-phase polarisation (11 atoms, 7×7×7 k-mesh): 62 s on 4 vCPUs (AMD EPYC).", "Together these used 4.0 vCPU-hours."]}}